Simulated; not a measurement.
{"formula": "HgAuO2", "space_group": "P-1", "property": "Mössbauer parameters", "of": {"nucleus": "197Au"}, "method": {"name": "r²SCAN", "program": "dft", "known_error": "Those of linear gold(I) were 11 to 38% too small, and those of square-planar gold(III) up to 1.9 mm/s off, most of all where the measured one is near zero."}, "notes": ["Spin–orbit coupling is left out, which can move the gradients at and beside Hg and Au. In our tests it moved some heavy elements' by next to nothing, and Bi's in Bi₂Se₃ by over half.", "Where the asymmetry is near 1, the signs and Vzz's axis say little."], "caution": "The crystal's structure or ground state is in some doubt; see the notes after the results.", "values": {"sites": {"Au1": {"isomer_shift_mm_per_s": null, "quadrupole_splitting_mm_per_s": -3.95, "Vzz_1e21_V_per_m2": -37.1, "asymmetry": 0.16, "Vzz_axis": "towards a neighbouring O"}, "Au2": {"isomer_shift_mm_per_s": null, "quadrupole_splitting_mm_per_s": 1.43, "Vzz_1e21_V_per_m2": 12.1, "asymmetry": 0.84, "Vzz_axis": "at 86° to its shortest bond (to O)"}}}, "structure": {"cell": {"a": 3.931, "b": 5.806, "c": 5.989, "alpha": 68.39, "beta": 73.15, "gamma": 90.28}, "sites": [["Hg", "2i", 0.2297, 0.7552, 0.4544], ["Au", "1a", 0, 0, 0], ["Au", "1e", 0.5, 0.5, 0], ["O", "2i", 0.2971, 0.2214, 0.3391], ["O", "2i", 0.3263, 0.3263, 0.8106]], "relaxed_in": "r²SCAN", "starting_structure": "a calculated one from the Alexandria database"}, "ground_state": {"method": "r²SCAN", "program": "dft", "energy_above_hull_meV_per_atom": 55, "magnetic_order": "none"}, "notes_on_the_results": {"notes": ["The parameters are for atoms at rest. Velocities are for the γ ray of 77.3 keV. The splitting has the sign of eQVzz, for the ground level's tabulated quadrupole moment Q of +547 mb (Stone, IAEA, INDC(NDS)-0833, 2021). A site's number counts its element's sites in the structure's order.", "At Au1 the isomer shift comes out as +2.01 mm/s.", "At Au2 the isomer shift comes out as +1.16 mm/s.", "By Löwdin's projections in the DFT code, Au1's d orbitals hold 9.51 electrons, and dxy + dx²−y² − (dxz + dyz)/2 − dz² is +0.41, with z along the axis of Vzz; Au2's d orbitals hold 9.00 electrons, and dxy + dx²−y² − (dxz + dyz)/2 − dz² is −0.68, with z along the axis of Vzz. These counts move charge from anions to cations, so they compare only between sites with like neighbours, and to about 0.03 electron. A positive imbalance makes Vzz more positive, but uneven p orbitals, which aren't counted, often outweigh it.", "The isomer shift is against a source in Pt, from the density at the nucleus by a straight line that is fitted to the measured shifts of 12 sites. It misses those by nearly a fifth of their range, so the shift isn't given as a value.", "The remaining notes are on the crystal's structure and ground state.", "In our tests on compounds of Rh, Ir, Pd, Pt or Au with oxygen or a halogen, so narrow a gap in r²SCAN was typically 45 to 65% narrower than HSE06's, which may itself be too wide."]}, "run_times": {"this_property": ["r²SCAN single point with electric field gradients (8 atoms, 360 k-points): 22 s on 4 vCPUs (Intel Xeon).", "r²SCAN single point (8 atoms, 360 k-points): 16 s on 16 vCPUs (Intel Xeon).", "Together these used 5.7 vCPU-minutes."]}}